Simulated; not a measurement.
{"formula": "CuAu4Zn3", "space_group": "I4/mmm", "property": "plasma frequency and Fermi velocity", "method": {"name": "r²SCAN", "program": "The DFT code and BoltzTraP2 26.3.1", "known_error": "In our tests on 28 metals, its plasma frequencies missed the measured ones by 13% in the median and were mostly too high, most of all in the magnets Fe and FeSn, at 1.7 and 2.6 times the measured."}, "notes": ["BoltzTraP2 interpolated the bands from 2616 irreducible k-points. The sums over the Fermi surface are at 300 K, without spin–orbit coupling. The plasma frequency is Drude's, unscreened. All electrons are taken to have one mean free path λ, which isn't calculated. Correlations that make electrons heavier are left out."], "values": {"plasma_frequency_eV": 9.04, "rms_fermi_velocity_1e5_m_per_s": 13.7, "resistivity_times_mean_free_path_1e-16_ohm_m2": 8.4, "lowest_plasma_frequency_eV": 8.94, "highest_plasma_frequency_eV": 9.09, "resistivity_times_mean_free_path_along_best_axis_1e-16_ohm_m2": 8.31, "resistivity_times_mean_free_path_along_worst_axis_1e-16_ohm_m2": 8.56}, "structure": {"cell": {"a": 4.499, "c": 12.111}, "sites": [["Cu", "2a", 0, 0, 0], ["Au", "8g", 0, 0.5, 0.1241], ["Zn", "2b", 0, 0, 0.5], ["Zn", "4e", 0, 0, 0.2468]], "relaxed_in": "r²SCAN", "starting_structure": "a calculated one from the Alexandria database"}, "ground_state": {"method": "r²SCAN", "program": "dft", "energy_above_hull_meV_per_atom": 4, "magnetic_order": "none"}, "notes_on_the_results": {"notes": ["The plasma frequency is 9.09 eV in the ab plane and 8.94 along c, with a root mean square of 9.04. On their own k-mesh, these sums have 0.25 states per eV and atom at the Fermi level.", "The resistivity times λ is 8.31 × 10⁻¹⁶ Ω m² in the ab plane and 8.56 along c, with a harmonic mean of 8.40."]}, "run_times": {"this_property": ["r²SCAN single point with band energies, 2 runs (8 atoms, 400 k-points): 14 s (bands at 65 k-points) and 21 s (bands at 161 k-points) on 4 vCPUs (AMD EPYC).", "r²SCAN single point with band energies, 8 runs (8 atoms, 400 k-points): from 12 s (bands at 387 k-points) to 21 s (bands at 1,308 k-points) on 16 vCPUs (AMD EPYC), summing to 2.1 min.", "BoltzTraP2, band interpolation and Boltzmann transport, 5 runs (8 atoms, 5 bands): from 9 s (161 irreducible k-points) to 61 s (2,616 irreducible k-points) on 4 vCPUs (AMD EPYC), summing to 1.8 min.", "Together these used 43 vCPU-minutes."]}}